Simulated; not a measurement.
{"formula": "AgAlS2", "space_group": "Pna2_1", "property": "dielectric response", "method": {"name": "r²SCAN perturbation theory, at 0 K", "program": "dft", "known_error": "In our tests against measurements, in r²SCAN, electronic permittivities over 5, in transition metals' compounds, were typically 16% too high (12 crystals), and static ones under 20 in those compounds were 13% off (10, mostly measured at room temperature)."}, "notes": ["The indices and the reflectance, at normal incidence, hold well below the gap and above the vibrations, and the polarisability is by Clausius and Mossotti's relation. A single permittivity is a mean over directions, and the single index and the reflectance follow from the mean electronic permittivity. The principal indices are listed lowest first, and the birefringence is their spread.", "Tensors have x along a and y in the plane of a and b, and a Born tensor is that of the atom at its site's listed position, with a row for each direction of the field. An element's sites are numbered in the structure's order.", "The listed frequencies are harmonic, at Γ and transverse, with each degenerate set given once. Stability away from Γ wasn't calculated.", "The static permittivity is for a cell that keeps its shape, so it leaves out any part from a piezoelectric strain.", "The remaining notes are on the crystal's structure and ground state.", "r²SCAN puts Cu's and Ag's filled d levels too high, so such a compound's gap is typically 0.6 to 1.1 eV too narrow, and can close."], "caution": "Some of these results are doubtful; see the notes after them.", "structure": {"cell": {"a": 6.596, "b": 8.007, "c": 6.456}, "sites": [["Ag", "4a", 0.0853, 0.1262, 0], ["Al", "4a", 0.0702, 0.6255, 0.008], ["S", "4a", 0.0564, 0.6054, 0.6584], ["S", "4a", 0.1012, 0.1437, 0.6075]], "relaxed_in": "r²SCAN", "starting_structure": "a guess, made by putting other elements into another crystal's structure, and relaxing or resizing it with learned potentials"}, "values": {"static_permittivity": 7.6, "electronic_permittivity": 5.22, "ionic_permittivity": 2.38, "refractive_index": 2.29, "principal_refractive_indices": [2.254, 2.292, 2.308], "birefringence": 0.054, "reflectance_below_the_gap": 0.153, "electronic_polarisability_Å3_per_formula_unit": 11.9, "static_permittivity_tensor": [[7.58, 0, 0], [0, 7.53, 0], [0, 0, 7.69]], "electronic_permittivity_tensor": [[5.08, 0, 0], [0, 5.26, 0], [0, 0, 5.33]], "born_charges_e": [{"site": "Ag", "mean": 1.0, "tensor": [[0.93, 0.02, 0.05], [0.08, 1.03, 0.02], [0.01, -0.05, 1.04]]}, {"site": "Al", "mean": 2.67, "tensor": [[2.64, -0.03, 0], [0.02, 2.62, 0], [0.01, -0.02, 2.74]]}, {"site": "S1", "mean": -1.85, "tensor": [[-1.34, -0.25, -0.14], [-0.3, -1.84, -0.43], [-0.16, -0.44, -2.38]]}, {"site": "S2", "mean": -1.81, "tensor": [[-2.23, 0.42, 0.1], [0.44, -1.81, 0.19], [0.11, 0.17, -1.41]]}], "infrared_active_frequencies_cm-1": [39, 40, 44, 49, 63, 64, 90, 107, 110, 129, 163, 194, 197, 209, 209, 213, 229, 233, 234, 241, 246, 288, 332, 379, 412, 413, 423, 433, 436, 438, 444, 450, 462], "permittivity_that_each_adds": [0.0, 0.03, 0.0, 0.03, 0.0, 0.01, 0.07, 0.16, 0.06, 0.01, 0.0, 0.05, 0.0, 0.18, 0.0, 0.03, 0.05, 0.0, 0.22, 0.1, 0.01, 0.0, 0.03, 0.0, 0.01, 0.23, 0.03, 0.01, 0.03, 0.34, 0.4, 0.22, 0.03], "other_optical_frequencies_cm-1": [36, 57, 62, 138, 162, 202, 236, 241, 308, 431, 447, 452], "highest_polar_longitudinal_frequency_cm-1": 496}, "measured": ["Measured on AgAlS2 (chalcopyrite, I-42d): refractive index 2.3."], "ground_state": {"method": "r²SCAN", "program": "dft", "energy_above_hull_meV_per_atom": 0, "magnetic_order": "none"}, "notes_on_the_results": {"notes": ["The k-mesh may be coarse for the vibrations. It wasn't refined further, since a small error in their forces would change the static permittivity by under 4%.", "Of the 2.38 that the ions add to the mean permittivity, 0.40 comes from the vibration at 444 cm⁻¹ (kinetic energy 55% Al and 45% S), 0.34 from that at 438 cm⁻¹ (53% S and 47% Al) and 0.23 from that at 413 cm⁻¹ (72% Al and 28% S). The lowest vibration that adds 0.1 or more is at 107 cm⁻¹ (44% Ag, 32% S and 23% Al), and adds 0.16. The polar vibrations' mean frequency, weighted by what each adds and taken over inverse squares, is 216 cm⁻¹. That leaves out those under 90 cm⁻¹, which together add only 0.08.", "The lowest optical vibration's kinetic energy is 87% Ag and 12% S, and the highest one's 55% Al and 44% S."]}, "run_times": {"this_property": ["r²SCAN DFPT Γ-point phonons, permittivity and Born charges with their ground state (16 atoms, 48 k-points, further k-points of its own for the field's response): 67 s on 16 vCPUs (AMD EPYC)."]}}